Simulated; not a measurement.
{"formula": "Cs2SnTe4", "space_group": "Pnma", "property": "relaxed structure and formation energy", "method": {"name": "r²SCAN+rVV10", "program": "dft", "known_error": "On compounds with a large volume per atom in our tests, it missed measured formation enthalpies by 0.06 eV per atom and volumes by 1.7% on average. Its competing phases and elements may have used any of our builds. Put on one zero, their energies agreed within 0.13 meV per atom in nine of ten, but about one magnetic run in fifty ended in another state."}, "notes": ["A learned potential took the relaxation's first steps, and DFT finished it. No distortion of lower symmetry was looked for, except any that an order of spins or orbitals brings, so the crystal may be unstable against one.", "The values with spin–orbit coupling rest on a further run, with no atom moved. All the others leave it out.", "The hull is built from a list of measured and predicted phases of these elements, in the same method. Most of those were relaxed by a learned potential and then loosely by DFT, which in a few left the potential's cell as it was.", "A label such as Te1 counts that element's sites, in the structure's order.", "The formation energy is relative to bcc Cs, grey Sn and trigonal Te.", "Our list of phases has no other structure of this formula, so none was compared.", "Without spin–orbit coupling, a narrow gap in r²SCAN+rVV10 of a compound of Sb, Te, Hg or Tl can be too wide as well as too narrow."], "structure": {"cell": {"a": 12.581, "b": 11.889, "c": 7.771}, "sites": [["Cs", "8d", 0.1434, 0.055, 0.1028], ["Sn", "4c", 0.4372, 0.25, 0.9989], ["Te", "4c", 0.2747, 0.25, 0.7596], ["Te", "4c", 0.3777, 0.25, 0.3372], ["Te", "8d", 0.0732, 0.0695, 0.5897]], "relaxed_in": "r²SCAN+rVV10", "before_relaxation": {"source": "a calculated one from the Materials Project", "space_group": "Pnma", "cell": {"a": 12.92, "b": 12.132, "c": 7.81}, "sites": [["Cs", "8d", 0.1463, 0.0553, 0.1051], ["Sn", "4c", 0.4344, 0.25, 0.9977], ["Te", "4c", 0.2754, 0.25, 0.7481], ["Te", "4c", 0.3752, 0.25, 0.3409], ["Te", "8d", 0.0703, 0.0707, 0.5912]]}}, "values": {"formation_energy_eV_per_atom": -0.778, "energy_above_hull_meV_per_atom": 0, "cohesive_energy_eV_per_atom": 2.93, "band_gap_eV": 0.86, "gap_is_direct": false, "least_direct_gap_eV": 0.91, "density_g_per_cm3": 5.11, "volume_Å3_per_atom": 41.51, "magnetic_order": "none", "formation_energy_with_spin_orbit_eV_per_atom": -0.776, "band_gap_with_spin_orbit_eV": 0.8, "least_direct_gap_with_spin_orbit_eV": 0.85, "dimensions_of_bonding": 3, "is_polar": false, "nearest_neighbours_Å": {"Sn–Te": 2.73, "Cs–Te": 3.86}, "neighbours": {"Cs": "9 Te at 3.86 to 4.18 Å and 1 Cs at 4.16 Å", "Sn": "4 Te (1 at 2.73, 1 at 2.76 and 2 at 2.83 Å) [SnTe₄ tetrahedron, angles 99 to 116°]", "Te1": "1 Sn at 2.76 Å and 4 Cs (2 at 3.90 and 2 at 3.96 Å)", "Te2": "1 Sn at 2.73 Å and 6 Cs (2 at 4.09, 2 at 4.17 and 2 at 4.18 Å)", "Te3": "1 Sn at 2.83 Å, 1 Te at 2.84 Å (Sn–Te–Te 86°) and 4 Cs at 3.86 to 4.09 Å"}, "lowest_mixture_of_other_formulas": [{"formula": "Cs4Sn2Te7", "space_group": "C2/c", "share_of_atoms": 0.619, "formation_energy_eV_per_atom": -0.82, "structure_is_from": "the Materials Project"}, {"formula": "Cs2SnTe5", "space_group": "I4/mcm", "share_of_atoms": 0.381, "formation_energy_eV_per_atom": -0.686, "structure_is_by_analogy": true}], "energy_above_that_mixture_meV_per_atom": -9}, "measured": ["Measured on Cs2SnTe4 (orthorhombic): density 5.04 g/cm³ (single crystal, calculated from lattice parameters, X-ray)."], "notes_on_the_results": {"notes": ["The relaxed crystal is itself among the listed phases, one from the Materials Project, and the Materials Project or the COD lists a sample in its space group.", "No moments survive from a start with parallel spins.", "The band gap is indirect, from Γ to a point near k = (0, 0, 0.15). At their nearest, the two edges' k-points lie 0.12 Å⁻¹ apart. The least direct gap lies at Γ. Here k is in the reciprocal axes of the conventional cell."]}, "run_times": {"relaxation_and_ground_state": ["r²SCAN+rVV10 single point, 2 runs (28 atoms, 12 k-points): 45 s and 2.6 min (spin-polarised) on 4 vCPUs.", "r²SCAN+rVV10 relaxation (28 atoms, 16 k-points, 8 steps): 92 s on 4 vCPUs (AMD EPYC).", "r²SCAN+rVV10 relaxation (28 atoms, 54 k-points, 2 steps): 31 s on 16 vCPUs (Intel Xeon).", "r²SCAN+rVV10 single point with band energies (28 atoms, 24 k-points, bands at 58 k-points): 4 s on one H100 GPU.", "r²SCAN+rVV10 single point with band energies (28 atoms, 24 k-points, bands at 11 k-points): 26 s on 16 vCPUs (Intel Xeon).", "r²SCAN+rVV10+SOC single point with band energies (28 atoms, 12 k-points, bands at 14 k-points): 62 s on 16 vCPUs (AMD EPYC).", "Together these used 51 vCPU-minutes and 4 s of an H100."]}}